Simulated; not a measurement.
{"formula": "K3PaGe2Te6", "space_group": "C2/m", "property": "effective masses", "method": {"name": "r²SCAN+rVV10 without spin–orbit coupling or phonons, as the bare bands' conductivity masses, averaged over each edge's carriers at 300 K", "program": "The DFT code and BoltzTraP2 26.3.1"}, "notes": ["A carrier's mass is the harmonic mean over directions.", "The distance to the next band is the least at one k-point, among the states within 0.1 eV of the edge.", "A density-of-states mass gives the effective density of states at 300 K, and can lie under the conductivity mass where a band isn't parabolic.", "Values are capped at 50 mₑ. A heavier mass is only rough, and the interpolation's noise can make it far too light.", "In reality an actinide's 5f bands are much changed by spin–orbit coupling and by correlation, which are left out, so the figures for any edge that is made of them are only a rough guide.", "Coordinates of k are in the reciprocal axes of the conventional cell.", "The remaining notes are on the crystal's structure and ground state.", "Few compounds of Pa have been made, so a missing competing phase is likelier than usual.", "Without spin–orbit coupling, a narrow gap in r²SCAN+rVV10 of a compound of Sb, Te, Hg or Tl can be too wide as well as too narrow.", "With spin–orbit coupling a gap in r²SCAN+rVV10 is usually too narrow, so it needn't be nearer the real one than the gap without."], "caution": "Some of these results are doubtful; see the notes after them.", "values": {"electron_mass_mₑ": "over 50", "electron_masses_by_direction_mₑ": {"along a": "over 50", "along b": "over 50", "normal to the ab plane": "over 50"}, "electron_density_of_states_mass_mₑ": 23, "effective_density_of_conduction_states_at_300_K_per_cm3": 2.8e+21, "conduction_bottom_at": "zone-boundary point k = (0, 1, 0.5)", "distance_to_the_next_conduction_band_eV": 0.05, "hole_mass_mₑ": 1.1, "hole_masses_by_direction_mₑ": {"along a": 0.76, "along b": 0.76, "normal to the ab plane": "over 50"}, "hole_density_of_states_mass_mₑ": 3.5, "effective_density_of_valence_states_at_300_K_per_cm3": 1.6e+20, "valence_top_at": "Γ", "distance_to_the_next_valence_band_eV": 0.23}, "structure": {"cell": {"a": 7.675, "b": 13.291, "c": 8.369, "beta": 107.77}, "sites": [["K", "2a", 0, 0, 0], ["K", "4g", 0, 0.3314, 0], ["Pa", "2d", 0, 0.5, 0.5], ["Ge", "4h", 0, 0.1663, 0.5], ["Te", "4i", 0.2354, 0, 0.7016], ["Te", "8j", 0.2329, 0.334, 0.7011]], "relaxed_in": "r²SCAN+rVV10", "starting_structure": "a calculated one from the Alexandria database"}, "ground_state": {"method": "r²SCAN+rVV10", "program": "dft", "energy_above_hull_meV_per_atom": 20, "magnetic_order": "none"}, "notes_on_the_results": {"notes": ["Electrons, whose edge lies at the zone-boundary point k = (0, 1, 0.5): 57 mₑ along a, 58 along b and 440 normal to the ab plane, with a harmonic mean of 81. Their density-of-states mass, with all bands and valleys, is 23.2 mₑ. At the edge's own wavevector, the next band lies 0.07 eV higher. Among the states within 0.1 eV of the edge, that vertical distance falls to about 0.05 eV.", "Holes, whose edge lies at Γ: 0.76 mₑ along a, 0.76 along b and 75 normal to the ab plane, with a harmonic mean of 1.13. Their density-of-states mass, with all bands and valleys, is 3.47 mₑ. At the edge's own wavevector, the next band lies 0.64 eV lower. Among the states within 0.1 eV of the edge, that vertical distance falls to about 0.23 eV.", "HSE06 puts the valence top at zone-boundary point k = (0, 0, 0.5), so the holes' masses may differ from these.", "With spin–orbit coupling the valence top is at a point near k = (0.04, 0, 0.21), so the holes' masses may differ from these."], "on_the_method": {"known_error": "We have no test on bands as narrow as its electrons', whose masses depend strongly on the functional, and whose real carriers often hop as small polarons."}}, "run_times": {"this_property": ["r²SCAN+rVV10 single point with band energies, 6 runs (12 atoms, 3×3×3 k-mesh): from 18 s (bands at 52 k-points) to 37 s (bands at 320 k-points) on 16 vCPUs (Intel Xeon), summing to 2.5 min.", "r²SCAN+rVV10 single point with band energies (12 atoms, 3×3×3 k-mesh, bands at 1 k-point): 15 s on 4 vCPUs (AMD EPYC).", "BoltzTraP2, band interpolation and Boltzmann transport (12 atoms, 9 bands, 744 irreducible k-points): 27 s on 4 vCPUs (AMD EPYC).", "Together these used 42 vCPU-minutes."]}}